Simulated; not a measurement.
{"formula": "Ba2Ir2Ga2B", "space_group": "C2/m", "property": "optical response and colour of a metal", "method": {"name": "r²SCAN", "program": "dft", "known_error": "In our tests on 21 metals, its reflectance near 633 nm missed the measured one by 4 percentage points in the median, but by 19 to 28 in copper, TiN and AuAl₂, and in an earlier test by 38 in VN."}, "notes": ["The spectrum is that of independent particles, without local fields or spin–orbit coupling. The free electrons' damping isn't calculated, but taken as 0.1 eV. The transitions between bands are smeared by 0.1 eV, and their lifetimes, which would smooth peaks and dips, are left out.", "A reflectance is a flat surface's at normal incidence, and the colour is that of its mirror reflection in daylight. They and ε are means over polarisations. The film is free-standing and has that mean ε, and the sunlight is AM1.5G. The sphere is far smaller than the wavelength, and a value for a range is a mean over photon energy. The dip is the lowest clear local minimum from 390 to 750 nm, and its place is only rough.", "The lowest plasmon is taken as the first energy at which ε₁ rises through zero with an ε₂ under 2, or under 5 if that zero is sharp. The strongest peak of energy loss can lie far higher. Over 8 eV ε₁ often grazes zero, so the plasmon can be many eV wide, and another zero could have counted. Its energy hasn't been tested against measurement."], "values": {"unscreened_plasma_energy_of_free_electrons_eV": 2.92, "least_unscreened_plasma_energy_over_polarisations_eV": 2.61, "polarisation_of_plasmon_and_onset": "in the direction in which the crystal conducts best", "lowest_plasmon_eV": 11.79, "interband_onset_eV": null, "reflectance_percent": {"450 nm": 40, "550 nm": 40, "633 nm": 41, "650 nm": 40}, "permittivity_at_633_nm": {"ε1": 4.4, "ε2": 13}, "dip_in_reflectance": {"wavelength_nm": 740, "reflectance_percent": 38}, "interband_ε2": {"0.5 eV": 24, "0.75 eV": 18, "1 eV": 17, "1.25 eV": 14, "1.5 eV": 11, "2 eV": 13, "3 eV": 8.3, "5 eV": 5.6}, "colour_CIELAB": {"L*": 70, "a*": -1, "b*": 0, "C*": 1}, "sunlight_absorbed_by_an_opaque_piece_percent": 57, "daylight_through_a_10_nm_film_percent": 36, "width_of_hyperbolic_range_eV": 0.0, "absorption_of_a_small_sphere_in_water_um2_per_um3": {"400 to 700 nm": 17, "700 to 1350 nm": 8.0}, "mean_interband_ε2_from_800_to_2500_nm": 16}, "structure": {"cell": {"a": 11.987, "b": 4.466, "c": 8.032, "beta": 128.92}, "sites": [["Ba", "4i", 0.4357, 0, 0.6821], ["Ir", "4i", 0.1894, 0, 0.0793], ["Ga", "4i", 0.2033, 0, 0.7803], ["B", "2a", 0, 0, 0]], "relaxed_in": "r²SCAN", "starting_structure": "a calculated one from the Alexandria database"}, "ground_state": {"method": "r²SCAN", "program": "dft", "energy_above_hull_meV_per_atom": 0, "magnetic_order": "none"}, "notes_on_the_results": {"notes": ["The free electrons' plasma energy is 2.92 eV (3.2 at 5° from a, 3.0 along b and 2.6 nearly perpendicular to the ab plane). The plasmon is given for light polarised in the direction in which the crystal conducts best. That polarisation's ε₁ first rises through zero at 0.85 eV, but with an ε₂ of 19 that is too damped to count as a plasmon. The lowest zero that is sharp, or has little loss, is the plasmon at 11.79 eV.", "For light polarised in the direction in which the crystal conducts best, the ε₂ of the transitions between bands is already over 1 at 0.3 eV, the lowest energy that is looked at, so no onset is given. A clear window, in which it stays under 1 just above the plasmon, is looked for only where the plasmon lies under 5 eV.", "At 633 nm, by axis, ε is 2.5 + 9.1i at 56° from a, 3.5 + 19i along b and 7.3 + 11i at 17° from c. Depending on the polarisation, the reflectance runs from 31 to 50%, a contrast of 19 points.", "The absorption of a small sphere of it in water has no strong, clear peak between 0.5 and 5 eV, but rises to 62 μm² per μm³ by 5 eV. The sphere's plasmon needs ε₁ near −3.5 and a small ε₂.", "From 5.91 eV to 7.44 eV, ε₁ is negative for one polarisation and positive for another, and that is the widest of several such stretches. But to count as hyperbolic it has to be larger in size than ε₂ in both, and no such range is 0.05 eV wide. Within that stretch it comes nearest at 6.44 eV, where ε is −0.68 + 5.1i along a and 1.1 + 5.2i perpendicular to the ab plane."]}, "run_times": {"this_property": ["r²SCAN single point with independent-particle optics (7 atoms, 360 k-points, 111 bands, k·p interpolation between the k-points): 2.0 min on 4 vCPUs (AMD EPYC)."]}}